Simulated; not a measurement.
{"film": "amorphous In–Zn oxide (In:Zn = 1:2)", "defect": "an oxygen vacancy", "method": "Plane-wave PAW DFT in VASP 6.6.1, with the potentials In_d, Ga_d_GW, Zn, O and H, at 450 eV, in a periodic amorphous cell of about 72 metal atoms, made self-consistent at the one k-point (¼, ¼, ¼). Each run begins with a rough one in PBEsol, which in a charged cell gives a BRMIX warning, as it starts from neutral atoms. Every run is a single point at a structure that r²SCAN relaxed in our DFT code, in a cell that a learned potential had quenched. A defect's structure is a minimum from a search about one site. It needn't be the lowest there, nor its charge the stable one. The cell has one defect for about 100 O, and a uniform background cancels any charge. Its O are matched to the perfect film's by the least movement, which also names any vacant site, and a distance from the defect is from the nearest of that site and its H. r²SCAN and LAK are meta-GGAs, and HSE06 is a screened hybrid. A hyperfine coupling, as ESR or ENDOR sees it, is between the cell's one unpaired electron and a nucleus, with the atoms at rest, scalar relativity and no spin–orbit coupling. It has an isotropic (Fermi contact) part and a dipolar one, and its principal values include both. The core's polarisation is included for O, and left out for the metals. The nuclear g-factors are 5.586 for ¹H, −0.758 for ¹⁷O, 1.231 for ¹¹⁵In, 1.344 for ⁶⁹Ga and 0.350 for ⁶⁷Zn, from PySCF's table. An atom's spin is that within its own sphere, so the atoms' spins add up to less than one, and H's small sphere holds only about 37% of a neutral H atom's. The spread is the share of the atoms over which the spin lies, by the participation ratio of their spins' sizes. The pattern's standard deviation is that in field of all the ESR lines together, resolved splittings included, from the couplings of all the cell's In, Ga and H, taken as those isotopes, over all directions, at a g of 2 and in a much greater field. It isn't one line's width, and where one nucleus gives most of it, ESR may see separate lines. In, Ga and Zn count as bonded to O within 2.65, 2.35 and 2.5 Å, and to H within 2.45, 2.2 and 2.25, and H to O within 1.3.", "film's_making": "The film is modelled by 7 cubic, periodic and stoichiometric cells of 156 atoms, with no surface and no hydrogen of their own. A learned potential cooled each from a melt, at 10 K/ps from 1,900 to 700 K, at no pressure. 1 more of this film's cells was dropped for beginning to crystallise. r²SCAN relaxed the cells to zero pressure, though a cube keeps a shear stress of about 1 GPa, and aged them: it put a vacancy (neutral, and +2) or a proton at each O, or a hydride beside each metal atom, relaxed, undid that and relaxed again, and kept any form that was over 0.04 eV lower with no O–O or metal–metal bond. A wider search can still find lower ones. A sputtered or ALD film isn't made so, and its structure may differ.", "known_errors": "Such a form is almost never the stable one, and many sites have none. Of about 2,100, 99% lay over the mean of the two neighbouring charges in HSE06, and a neutral H atom by 1.7 to 3.2 eV. In eight small radicals in r²SCAN, each element's largest principal values were on average within 3% of those of PySCF with all electrons. In another, whose spin lies in a p orbital of O, r²SCAN's isotropic part there was 50% too large, and HSE06's 4%. At a Zn with spin in its d shell, the core's term that is left out can exceed the isotropic coupling. In six defects' cells in r²SCAN, four k-points moved the largest isotropic coupling by at most 3%, though in three the gap closed, so a larger cell, which wasn't tried, might not hold the electron so. LAK's and HSE06's values are at r²SCAN's structure, and would differ at their own. No second code has repeated a film.", "lab_check": "Against the largest principal values at ten nuclei, of interstitial Zn in ZnSe, H in CaF₂, muonium in MgO and the radicals ZnH, GaO and InO, HSE06's median miss was 5%, with eight within 30%, which passes our bars of 15% and three quarters. r²SCAN's was 5%, and LAK's 6%. But the only Ga and In among them, in GaO and InO, were 46 and 68% too small in HSE06, 30 and 44% in r²SCAN, and 10 and 12% in LAK. We found no measured coupling of a vacancy, or in a film.", "series": "Hyperfine couplings: oxygen vacancies in amorphous In–Zn oxide (In:Zn = 1:2)", "cell": {"name": "cell 1, site 98", "atoms_with_no_defect": "In24 Zn48 O84", "side_Å": 12.46, "film's_density_g/cm³": 6.17}, "charge": "+1", "metals_about_the_vacant_site_in_the_perfect_film": "In4", "atoms_within_4_Å_of_the_defect_or_described_below,_by_their_numbers_in_this_cell,_xyz_in_Å": "the vacant site: 0.00 0.00 0.00; In 0: -1.82 0.15 0.36; In 9: 0.58 -1.80 0.50; O 90: 1.87 -0.94 -1.03; In 13: 0.67 -0.07 -2.43; O 150: -1.43 2.08 -0.46; O 145: 1.88 -0.74 1.71; O 107: -1.51 -2.37 0.58; Zn 36: 0.73 2.73 -0.58; In 6: 1.75 1.40 1.96; O 116: 2.40 1.84 -0.05; O 148: -1.32 -0.30 -2.86; O 117: -1.97 -0.25 2.48; O 93: 0.46 2.02 -2.48; O 74: 0.38 2.93 1.66; Zn 51: 3.45 0.25 -0.52; In 15: -1.71 2.21 -2.55; O 140: -3.76 -0.42 0.17; O 82: 0.59 -2.76 -2.62; In 20: -1.17 0.71 4.16", "about_this_form": ["A wider search in r²SCAN has since found a lower form at this site and charge.", "In r²SCAN this form's highest filled level lies over the conduction edge or within 0.6 eV of it, so in a larger cell the band may take its electrons."], "electrons": "one more than O²⁻, OH⁻, H⁻ and H₂ need", "spin's_spread": {"r²SCAN": 0.067, "LAK": 0.06, "HSE06": 0.054}, "atom_with_the_most_spin_in_its_sphere": {"r²SCAN": "In 0", "LAK": "In 0", "HSE06": "In 0"}, "nuclei,_which_are_any_H_and_the_atoms_with_the_most_spin_or_contact_density": [{"nucleus": "¹¹⁵In of atom 0", "neighbours": "O at 2.03, 2.13, 2.16 and 2.54 Å; nearest metal Zn at 3.02 Å", "from_the_defect_Å": 1.86, "in_the_perfect_film": "O at 2.04, 2.11, 2.12, 2.20 and 2.26 Å; nearest metal Zn at 2.84 Å", "moved_from_there_Å": 0.54, "spin_in_s,_p_and_d": {"r²SCAN": "0.084 0.057 0.006", "LAK": "0.091 0.066 0.004", "HSE06": "0.100 0.058 0.008"}, "isotropic_coupling_MHz": {"r²SCAN": 2586, "LAK": 2660, "HSE06": 2820}, "principal_values_MHz": {"r²SCAN": [2523, 2526, 2709], "LAK": [2590, 2591, 2799], "HSE06": [2752, 2754, 2955]}}, {"nucleus": "¹⁷O of atom 107", "neighbours_(and_how_many_O_each_metal_has)": "Zn at 2.11 Å (4 O), In at 2.17 Å (4 O), In at 2.31 Å (6 O), In at 2.35 Å (6 O), In at 2.54 Å (4 O)", "from_the_defect_Å": 2.87, "in_the_perfect_film": "Zn at 2.04 Å (4 O), In at 2.12 Å (5 O), In at 2.16 Å (6 O), In at 2.25 Å (6 O)", "moved_from_there_Å": 0.3, "spin_in_s,_p_and_d": {"r²SCAN": "0.010 0.094 0.000", "LAK": "0.010 0.100 0.000", "HSE06": "0.011 0.098 0.000"}, "isotropic_coupling_MHz": {"r²SCAN": -86, "LAK": -92, "HSE06": -96}, "principal_values_MHz": {"r²SCAN": [-68, -68, -123], "LAK": [-75, -75, -128], "HSE06": [-75, -77, -135]}}, {"nucleus": "¹⁷O of atom 150", "neighbours_(and_how_many_O_each_metal_has)": "Zn at 1.98 Å (4 O), In at 2.11 Å (6 O), In at 2.13 Å (4 O), Zn at 2.26 Å (5 O)", "from_the_defect_Å": 2.56, "in_the_perfect_film": "Zn at 1.97 Å (4 O), In at 2.09 Å (6 O), In at 2.12 Å (5 O), Zn at 2.20 Å (5 O)", "moved_from_there_Å": 0.3, "spin_in_s,_p_and_d": {"r²SCAN": "0.007 0.057 0.000", "LAK": "0.008 0.062 0.000", "HSE06": "0.008 0.058 0.000"}, "isotropic_coupling_MHz": {"r²SCAN": -66.7, "LAK": -68.9, "HSE06": -71.1}, "principal_values_MHz": {"r²SCAN": [-55.8, -56.0, -88.3], "LAK": [-57.8, -58.3, -90.6], "HSE06": [-59.5, -59.6, -94.2]}}, {"nucleus": "¹¹⁵In of atom 9", "neighbours": "O at 2.07, 2.12, 2.17 and 2.17 Å; nearest metal Zn at 3.09 Å", "from_the_defect_Å": 1.96, "in_the_perfect_film": "O at 2.11, 2.12, 2.13, 2.17 and 2.25 Å; nearest metal Zn at 3.00 Å", "moved_from_there_Å": 0.35, "spin_in_s,_p_and_d": {"r²SCAN": "0.023 0.016 0.009", "LAK": "0.022 0.018 0.009", "HSE06": "0.027 0.017 0.010"}, "isotropic_coupling_MHz": {"r²SCAN": 704, "LAK": 656, "HSE06": 767}, "principal_values_MHz": {"r²SCAN": [676, 682, 753], "LAK": [624, 629, 714], "HSE06": [737, 742, 822]}}, {"nucleus": "¹¹⁵In of atom 13", "neighbours": "O at 2.05, 2.05, 2.08 and 2.10 Å; nearest metal Zn at 3.06 Å", "from_the_defect_Å": 2.52, "in_the_perfect_film": "O at 2.06, 2.08, 2.12, 2.23, 2.26 and 2.60 Å; nearest metal Zn at 3.04 Å", "moved_from_there_Å": 0.27, "spin_in_s,_p_and_d": {"r²SCAN": "0.001 -0.001 0.001", "LAK": "0.000 -0.003 0.002", "HSE06": "0.002 -0.001 0.002"}, "isotropic_coupling_MHz": {"r²SCAN": 40.0, "LAK": 4.6, "HSE06": 43.0}, "principal_values_MHz": {"r²SCAN": [37.7, 38.3, 43.9], "LAK": [1.9, 3.0, 8.9], "HSE06": [40.0, 40.8, 48.2]}}, {"nucleus": "¹¹⁵In of atom 20", "neighbours": "O at 2.09, 2.09, 2.10, 2.15 and 2.33 Å; nearest metal Zn at 3.11 Å", "from_the_defect_Å": 4.37, "in_the_perfect_film": "O at 2.06, 2.07, 2.09, 2.21 and 2.33 Å; nearest metal Zn at 3.05 Å", "moved_from_there_Å": 0.11, "spin_in_s,_p_and_d": {"r²SCAN": "0.001 0.000 0.000", "LAK": "0.001 0.000 0.000", "HSE06": "0.001 0.000 0.000"}, "isotropic_coupling_MHz": {"r²SCAN": 38.8, "LAK": 25.2, "HSE06": 37.1}, "principal_values_MHz": {"r²SCAN": [38.1, 38.3, 39.8], "LAK": [24.6, 24.8, 26.1], "HSE06": [36.3, 36.5, 38.4]}}], "ESR_pattern's_standard_deviation_mT": {"whole": {"r²SCAN": 275.3, "LAK": 281.4, "HSE06": 300.2}, "without_the_nucleus_that_adds_most": {"r²SCAN": 72.7, "LAK": 67.6, "HSE06": 79.1}}, "run_times": ["r²SCAN single point with spin, and hyperfine couplings, in VASP (155 atoms): 1,091 s on 16 vCPUs (Intel Xeon).", "LAK single point with spin, and hyperfine couplings, in VASP (155 atoms): 1,451 s on 16 vCPUs (Intel Xeon).", "HSE06 single point with spin, and hyperfine couplings, in VASP (155 atoms): 3,144 s on 32 vCPUs (AMD EPYC)."]}